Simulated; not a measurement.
{"formula": "SrAu(SeO3)2", "space_group": "C2/c", "property": "band gap and magnetic moments under pressure", "method": {"name": "r²SCAN, from cells of slightly less and more volume with the shape and atoms relaxed, at 0 K", "program": "dft", "known_error": "In our tests of r²SCAN on nine mostly stiff crystals without moments, the gap's dE/d ln V was on average 1.0 eV from the measured one and its dE/dP 7 meV per GPa, though a soft crystal's error per GPa can be many times that, and those tests say nothing of a magnet's slopes."}, "notes": ["The slopes leave out spin–orbit coupling, which can change them.", "The remaining notes are on the crystal's structure and ground state.", "r²SCAN can choose the wrong magnetic order, or give one to a crystal that really has none."], "caution": "Some of these results are doubtful; see the notes after them.", "structure": {"cell": {"a": 7.992, "b": 5.337, "c": 15.568, "beta": 92.09}, "sites": [["Sr", "4e", 0, 0.0622, 0.25], ["Au", "4a", 0, 0, 0], ["Se", "8f", 0.1328, 0.4995, 0.1033], ["O", "8f", 0.0304, 0.2178, 0.6146], ["O", "8f", 0.0376, 0.2981, 0.4071], ["O", "8f", 0.1941, 0.4411, 0.2049]], "relaxed_in": "r²SCAN", "starting_structure": "a calculated one from the Open Quantum Materials Database"}, "values": {"gap_slope_with_pressure_meV_per_GPa": 2.1, "gap_slope_with_log_volume_eV": -0.08, "least_direct_gap_slope_with_log_volume_eV": -0.22, "log_moment_slope_with_log_volume": -0.03, "hydrostatic_bulk_modulus_GPa": 40.8}, "ground_state": {"method": "r²SCAN", "program": "dft", "energy_above_hull_meV_per_atom": 89, "band_gap_eV": 1.06, "band_gap_with_spin_orbit_eV": 1.03, "magnetic_order": "antiferromagnetic"}, "notes_on_the_results": {"notes": ["With 2% less and more volume (steps of 0.02 in ln V), and the shape and atoms relaxed, in the same magnetic order, the pressure changes by +0.86 and −0.78 GPa, which is a bulk modulus of 40.8 GPa. Each 1% of volume changes a by 0.76%, b by 0.11% and c by 0.14%, and the angles too.", "The r²SCAN gap changes by +1 meV when squeezed and by −2 meV when stretched, so dE/d ln V is −0.08 eV and dE/dP is 2.1 meV per GPa.", "The least direct gap changes by +4 meV when squeezed and by −4 meV when stretched, so its dE/d ln V is −0.22 eV and its dE/dP is 5.4 meV per GPa.", "The integral of the spin density's size, which is 0.11 μB per atom, changes by +0.03% when squeezed and by −0.07% when stretched, so d ln m/d ln V is −0.03.", "A slope of under 1 eV in the volume is within the method's error, so even its sign is unsure.", "The remaining notes are on the crystal's structure and ground state.", "Without a U, the gap in r²SCAN of a compound with moments on an open d shell can be several times too narrow."]}, "run_times": {"this_property": ["r²SCAN relaxation in a fixed cell, 9 runs (40 atoms, 64 k-points, spin-polarised): from 67 s (3 steps) to 4.3 min (6 steps) on 16 vCPUs, summing to 25 min.", "r²SCAN single point with band energies, 3 runs (40 atoms, 64 k-points, bands at 52 k-points, spin-polarised): 1.9 to 3.5 min each on 16 vCPUs (Intel Xeon), summing to 7.4 min.", "Together these used 8.8 vCPU-hours."]}}